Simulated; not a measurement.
{"formula": "GaPO4", "space_group": "P3_121", "property": "point defect", "of": {"defect": "interstitial H"}, "method": {"name": "r²SCAN supercell at one k-point, searched from several starting structures in PBEsol, corrected for its size, and set against HSE06's band edges", "program": "VASP 6.6.1, with our DFT code for the band edges and the permittivity, and pydefect 0.10.1 for the correction", "known_error": "Hydrogen's levels were 0.07 eV from measured ones on average in eight semiconductors, though in wide gaps it came out deep where a shallow state is also seen; formation energies were 0.5 eV off for Schottky and Frenkel pairs, nearly all in halides, and a like calculation of neutral oxygen vacancies was 0.8 eV off."}, "notes": ["Charges from +1 to −1 were calculated, in a supercell of 72 atoms whose images lie 9.8 Å apart. There, at one mean-value k-point, away from Γ, VASP relaxed twelve defect structures with PBEsol, and then, with r²SCAN, the best at each charge that the defect held. A relaxation stops, often at its first step in the second functional, once it is predicted to gain under 4 meV more in the first or 8 meV in the second, and that gain is counted. One that runs out of steps may have up to 50 meV left. The size correction (after Kumagai and Oba) uses a static permittivity of 5.5 to 5.6 by axis.", "Only its likeliest places were calculated, so a lower one may have been missed. Only the nearest neighbours are listed, so longer bonds may be left out. HSE06 often makes so wide a gap too narrow, by a few tenths of an eV or, in the widest, by over 2 eV, so levels may lie further from one edge or both than is given, and one just inside the true gap may be missed. The edges' error also passes into the formation energies of charged states, and of those with a shallow or localised carrier.", "The remaining notes are on the crystal's structure and ground state.", "The gap in r²SCAN is typically 20 to 30% too narrow, by our tests."], "values": {"host_band_gap_eV": 6.68, "stable_charges": [1, -1], "transition_levels": [{"charges": "+1/-1", "above_valence_band_eV": 4.45, "below_conduction_band_eV": 2.23}], "formation_energy_with_fermi_level_at_valence_band_top_eV": {"+1": -2.18, "-1": 6.72}, "formation_energy_with_fermi_level_in_mid_gap_eV": 1.16, "growth_for_these_energies": {"favours_the_defect": "most", "chemical_potentials_from_elements_at_0_K_eV": {"H": -0.71}, "in_equilibrium_with": ["H₂ gas at 1000 K and 1 bar"]}}, "structure": {"cell": {"a": 4.904, "c": 11.082}, "sites": [["Ga", "3a", 0.4561, 0, "1/3"], ["P", "3b", 0.4559, 0, "5/6"], ["O", "6c", 0.0886, 0.6808, 0.2746], ["O", "6c", 0.1343, 0.7259, 0.7951]], "relaxed_in": "r²SCAN", "starting_structure": "a measured one from the Crystallography Open Database"}, "ground_state": {"method": "r²SCAN", "program": "our DFT code", "energy_above_hull_meV_per_atom": 0, "magnetic_order": "none"}, "notes_on_the_results": {"notes": ["Aligned by the mean electrostatic potential, HSE06's valence-band top lies 0.86 eV below r²SCAN's, and its conduction-band bottom 0.43 eV above r²SCAN's, whose gap is 5.39 eV with the supercell's settings. Unless it is said below, a deep level stays put while those edges move, so its depth changes by that edge's shift.", "The level (+1/−1) takes more than one electron at once (negative U), and there the charge 0 lies 1.09 eV higher.", "At a charge of +1, it has 1 O at 1.04 Å. At a charge of −1, it has 1 Ga at 1.53 Å, and one O atom has moved 1.1 Å away from it.", "With the Fermi level at the valence-band top, the formation energy is 3.36 eV at a charge of 0. By these runs that charge is never stable.", "H₂ is taken as no richer than at 1000 K and 1 bar, and all else is at 0 K. Steam and hydrogen's other gaseous compounds are counted only as solids at 0 K, so in a crystal that hydrogen reduces easily the true formation energy is higher. With the Fermi level less than 2.18 eV above the valence-band top its energy is below zero, so it would form until it had pushed the Fermi level back."]}, "run_times": {"this_property": ["Our DFT code, r²SCAN single point (18 atoms, 50 k-points): 16 s on 4 vCPUs (Intel Xeon).", "Our DFT code, HSE06 single point with band energies (18 atoms, 36 k-points, bands at 1 k-point): 44 s on 16 vCPUs (AMD EPYC).", "Our DFT code, r²SCAN single point with band energies (18 atoms, 108 k-points, bands at 4 k-points): 16 s on 4 vCPUs (AMD EPYC).", "Our DFT code, r²SCAN DFPT Γ-point phonons, permittivity and Born charges with their ground state (18 atoms, 50 k-points, further k-points of its own for the field's response): 2.3 min on 4 vCPUs (Intel Xeon Platinum 8259CL).", "pydefect, finite-size charge corrections, 12 runs: 2 to 4 s each on 4 vCPUs (AMD EPYC), summing to 33 s.", "Its runs, timed or not, include those on the perfect crystal, and any on an element, but not those behind its hull of competing phases."]}}